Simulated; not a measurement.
{"formula": "ScFeRh4Al2", "space_group": "P4/mmm", "property": "orbital make-up of the electronic states", "method": {"name": "r²SCAN, with Löwdin's projections of the states", "program": "our DFT code", "known_error": "In our tests on 61 crystals, our DFT code and VASP agreed within 0.05 eV on a centre and 1 point on a share nine times in ten, but another choice of orbitals often changes a share by 10 to 60% of itself, and typically moves a centre by 0.1 eV, or by 0.3 for an early metal's d and 0.7 for a metal's p."}, "notes": ["Our DFT code projects the states on free atoms' orbitals, made orthogonal by Löwdin's method, and our own script averages over energy, so counts and shares are approximate.", "A shell's centre is the mean energy of the middle 80% of its filled states, over all its element's atoms, and its marks are the means around their 10% and 90% points. Its count includes its share of the bonds, so a formally empty shell has one too.", "Energies are from the Fermi level, and states are counted down to −12 eV, or −17 for Sc 3d and Al 3p. A shell may have gaps between its marks, so its centre is a mean and needn't be a level. Weight in a distant band can pull a mark far out, and the centre too.", "Densities of states are of both spins, and are converged to about 5%, except beside narrow peaks and in dips. Those at the Fermi level are averaged over about 0.1 eV, so beside a steep edge they take in its tail.", "The rest of the states lies in shells that aren't named, such as most elements' outer s, or in no orbital, as between the atoms. Most metals' empty p shells aren't projected on, so their neighbours' counts and shares take in part of that weight.", "The d shell of Sc is wide enough to take in part of the neighbours' states, so its weight in the filled states and at the Fermi level can be too high.", "The remaining notes are on the crystal's structure and ground state.", "r²SCAN can give a metal moments that are too large, or that the real one lacks, and can choose the wrong order."], "values": {"filled_shells": {"Sc 3d": {"electrons_per_atom": 1.8, "centre_eV": -3.17, "lower_mark_eV": -5.8, "upper_mark_eV": -1.0}, "Fe 3d": {"electrons_per_atom": 6.4, "centre_eV": -3.99, "lower_mark_eV": -5.6, "upper_mark_eV": -1.4}, "Rh 4d": {"electrons_per_atom": 8.4, "centre_eV": -3.13, "lower_mark_eV": -5.1, "upper_mark_eV": -1.5}, "Al 3p": {"electrons_per_atom": 2.2, "centre_eV": -3.86, "lower_mark_eV": -6.1, "upper_mark_eV": -1.2}}, "states_at_the_fermi_level_per_eV_per_atom": 0.19, "mean_states_per_eV_per_atom_in_ranges_from_the_fermi_level": {"−1.5 to 0 eV": 0.43, "−0.3 to 0 eV": 0.17, "0 to 0.3 eV": 0.28, "0 to 1.5 eV": 0.66}, "shares_at_the_fermi_level_percent": {"Rh 4d": 51, "Fe 3d": 26, "Al 3p": 12, "Sc 3d": 5, "the rest": 6}, "states_at_the_fermi_level_per_eV_per_atom_of_its_element": {"Sc 3d": 0.078, "Fe 3d": 0.38, "Rh 4d": 0.19, "Al 3p": 0.092}}, "structure": {"cell": {"a": 4.288, "c": 6.098}, "sites": [["Sc", "1a", 0, 0, 0], ["Fe", "1d", 0.5, 0.5, 0.5], ["Rh", "4i", 0, 0.5, 0.2607], ["Al", "1b", 0, 0, 0.5], ["Al", "1c", 0.5, 0.5, 0]], "relaxed_in": "r²SCAN", "starting_structure": "a calculated one from the Open Quantum Materials Database"}, "ground_state": {"method": "r²SCAN", "program": "our DFT code", "energy_above_hull_meV_per_atom": 0, "magnetic_order": "antiferromagnetic"}, "notes_on_the_results": {"notes": ["Within 1.5 eV of the Fermi level the density of states, per eV and atom and averaged over about 0.1 eV, is highest (1.01) at +1.15 eV. Within 1.5 eV of the Fermi level it is lowest (0.16) at −0.25 eV."]}, "run_times": {"this_property": ["Our DFT code, r²SCAN single point with density of states (16 atoms, 192 k-points, 1,350-point k-mesh for the density of states, spin-polarised): 29 s on 16 vCPUs (AMD EPYC)."]}}